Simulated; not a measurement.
{"formula": "C22H30MgO10", "space_group": "P-1", "property": "effective masses", "method": {"name": "r²SCAN+rVV10 without spin–orbit coupling or phonons, as the bare bands' conductivity masses, averaged over each edge's carriers at 300 K", "program": "The DFT code and BoltzTraP2 26.3.1"}, "notes": ["A carrier's mass is the harmonic mean over directions.", "The distance to the next band is the least at one k-point, among the states within 0.1 eV of the edge.", "A density-of-states mass gives the effective density of states at 300 K, and can lie under the conductivity mass where a band isn't parabolic.", "Values are capped at 50 mₑ. A heavier mass is only rough, and the interpolation's noise can make it far too light.", "Coordinates of k are in the reciprocal axes of the conventional cell.", "The remaining notes are on the crystal's structure and ground state.", "In a crystal of molecules, the gap in r²SCAN+rVV10 was typically 35 to 45% narrower than by G₀W₀ in our tests."], "caution": "Some of these results are doubtful; see the notes after them.", "structure": {"cell": {"a": 8.09, "b": 8.243, "c": 9.313, "alpha": 100.71, "beta": 90.97, "gamma": 114.49}, "sites": [["Mg", "1a", 0, 0, 0], ["H", "2i", 0.0092, 0.683, 0.4931], ["H", "2i", 0.0117, 0.1545, 0.5987], ["H", "2i", 0.0296, 0.2239, 0.2594], ["H", "2i", 0.1047, 0.5879, 0.8846], ["H", "2i", 0.167, 0.9338, 0.7596], ["H", "2i", 0.1461, 0.5849, 0.6985], ["H", "2i", 0.2068, 0.875, 0.4695], ["H", "2i", 0.2085, 0.45, 0.7956], ["H", "2i", 0.3119, 0.1915, 0.5938], ["H", "2i", 0.3933, 0.3121, 0.874], ["H", "2i", 0.3769, 0.5964, 0.05], ["H", "2i", 0.4428, 0.4758, 0.1599], ["H", "2i", 0.5118, 0.7863, 0.522], ["H", "2i", 0.4693, 0.4107, 0.5753], ["H", "2i", 0.4805, 0.8243, 0.8557], ["C", "2i", 0.0719, 0.7742, 0.419], ["C", "2i", 0.0793, 0.658, 0.2687], ["C", "2i", 0.1067, 0.5016, 0.7811], ["C", "2i", 0.1333, 0.7913, 0.1657], ["C", "2i", 0.2251, 0.5959, 0.3003], ["C", "2i", 0.319, 0.9244, 0.1813], ["C", "2i", 0.3725, 0.0849, 0.1241], ["C", "2i", 0.4236, 0.7141, 0.2876], ["C", "2i", 0.4608, 0.902, 0.2595], ["C", "2i", 0.4538, 0.2745, 0.5809], ["C", "2i", 0.4657, 0.6117, 0.1461], ["O", "2i", 0.0094, 0.7879, 0.0824], ["O", "2i", 0.0439, 0.9029, 0.7889], ["O", "2i", 0.186, 0.451, 0.3374], ["O", "2i", 0.272, 0.1325, 0.0564], ["O", "2i", 0.3834, 0.9736, 0.7062]], "relaxed_in": "r²SCAN+rVV10", "starting_structure": "a measured one from the Crystallography Open Database"}, "values": {"electron_mass_mₑ": 6.4, "electron_masses_by_direction_mₑ": {"at 5° from a": 2.7, "at 9° from [01−1]": 11, "at 22° from [011]": "over 50"}, "electron_density_of_states_mass_mₑ": 8.6, "effective_density_of_conduction_states_at_300_K_per_cm3": 6.3e+20, "conduction_bottom_at": "zone-boundary point k = (0, 0.5, 0)", "distance_to_the_next_conduction_band_eV": 0.24, "hole_mass_mₑ": 15, "hole_masses_by_direction_mₑ": {"at 12° from b": 6.7, "at 17° from the normal to the bc plane": 30, "at 15° from the normal to the ab plane": 46}, "hole_density_of_states_mass_mₑ": 12, "effective_density_of_valence_states_at_300_K_per_cm3": 1.1e+21, "valence_top_at": "near k = (−0.26, 0.57, 0.11)", "distance_to_the_next_valence_band_eV": 0.0}, "ground_state": {"method": "r²SCAN+rVV10", "program": "dft", "energy_above_hull_meV_per_atom": 152, "magnetic_order": "none"}, "notes_on_the_results": {"notes": ["Electrons, whose edge lies at the zone-boundary point k = (0, 0.5, 0): 2.69 mₑ at 5° from a, 10.8 at 9° from [01−1] and 130 at 22° from [011], with a harmonic mean of 6.36. Their density-of-states mass, with all bands and valleys, is 8.57 mₑ. At the edge's own wavevector, the next band lies 0.43 eV higher. Among the states within 0.1 eV of the edge, that vertical distance falls to about 0.24 eV.", "HSE06 puts the valence top at zone-boundary point k = (0, 0.5, 0), so the holes' masses may differ from these.", "The remaining notes are on the crystal's structure and ground state.", "Its volume ends 6% smaller than in the measured structure from which it began. The calculation leaves out thermal and zero-point expansion."], "on_the_method": {"known_error": "We have no test on crystals of molecules or on bands as narrow as its electrons' and holes', whose masses depend strongly on the functional, and whose real carriers often hop as small polarons."}}, "run_times": {"this_property": ["r²SCAN+rVV10 single point with band energies, 5 runs (63 atoms, 18 k-points): from 13 s (bands at 1 k-point) to 78 s (bands at 320 k-points) on 16 vCPUs, summing to 3.6 min.", "BoltzTraP2, band interpolation and Boltzmann transport (63 atoms, 10 bands, 321 irreducible k-points): 4 s on 4 vCPUs (Intel Xeon).", "Together these used 58 vCPU-minutes."]}}